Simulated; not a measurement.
{"formula": "SrCa3Hf4O12", "space_group": "Pm", "property": "piezoelectric response", "method": {"name": "r²SCAN, from the Berry phases and stresses of strained cells, the Born charges and the vibrations at Γ, at 0 K", "program": "dft", "known_error": "In our tests of r²SCAN on three crystals like wurtzite, d₃₃ was 2 to 20% from the measured one, and a soft crystal's coefficients, or those whose electrons' and atoms' parts largely cancel, can be much further off."}, "notes": ["The coefficients are the independent ones of one domain, in Voigt's notation, with x along a and y in the plane of a and b. e is for a held strain, and d for a free crystal. Both change sign in the inverted crystal.", "The values leave out spin–orbit coupling.", "The remaining notes are on the crystal's structure and ground state.", "The gap in r²SCAN is typically 20 to 30% too narrow, by our tests."], "structure": {"cell": {"a": 5.61, "b": 8.022, "c": 5.752, "beta": 89.91}, "sites": [["Sr", "1a", -0.0015, 0, -0.0039], ["Ca", "1a", 0.4754, 0, 0.5063], ["Ca", "1b", 0.4986, 0.5, 0.415], ["Ca", "1b", 0.9782, 0.5, 0.9064], ["Hf", "2c", 0.4884, 0.2531, 0.9591], ["Hf", "2c", 0.9896, 0.2522, 0.4565], ["O", "1a", 0.5664, 0, 0.9201], ["O", "1a", 0.8894, 0, 0.4405], ["O", "1b", 0.0891, 0.5, 0.4894], ["O", "1b", 0.3858, 0.5, 1.0015], ["O", "2c", 0.1965, 0.2093, 0.7491], ["O", "2c", 0.2914, 0.1982, 0.2582], ["O", "2c", 0.6947, 0.3063, 0.6648], ["O", "2c", 0.7904, 0.3024, 0.1591]], "relaxed_in": "r²SCAN", "starting_structure": "a calculated one from the Materials Project"}, "values": {"largest_longitudinal_e_C_per_m2": 0.34, "largest_longitudinal_d_pC_per_N": 1.6, "largest_shear_d_pC_per_N": 2.0, "size_of_hydrostatic_d_pC_per_N": 0.3, "largest_longitudinal_g_mV_m_per_N": 6.5, "largest_thickness_coupling_k2_percent": 0.2, "largest_shear_thickness_coupling_k2_percent": 0.2, "largest_clamped_film_e31f_C_per_m2": 0.3, "largest_harvesting_figure_GPa": 0.36, "e_C_per_m2": {"e11": -0.21, "e12": 0.1, "e13": 0.06, "e15": 0.16, "e24": 0.08, "e26": -0.17, "e31": 0.03, "e32": 0.07, "e33": 0.04, "e35": -0.19}, "d_pC_per_N": {"d11": -1.1, "d12": 0.5, "d13": 0.5, "d15": 1.5, "d24": 0.7, "d26": -1.9, "d31": 0.0, "d32": 0.2, "d33": 0.1, "d35": -1.7}, "elastic_constants_GPa": {"C11": 282, "C12": 92.2, "C13": 123, "C22": 312, "C23": 93.8, "C33": 310, "C44": 101, "C55": 108, "C66": 90.8, "C15": 4.7, "C25": 0.7, "C35": 2.9, "C46": -1.1}}, "ground_state": {"method": "r²SCAN", "program": "dft", "energy_above_hull_meV_per_atom": 8, "magnetic_order": "none"}, "notes_on_the_results": {"notes": ["The longitudinal e is largest in size along (x, y, z) = (−0.83, 0.00, 0.55), at +0.34 C/m². Of that, +0.02 comes from the electrons with the atoms held, and +0.32 from the atoms' shifts, to which the vibration at 185 cm⁻¹ (58% Hf, 21% O and 17% Ca, by kinetic energy) gives +0.17.", "A plate's most nearly longitudinal thickness vibration has a coupling k² of up to 0.2%, with the plate's normal along (x, y, z) = (−0.87, 0.00, 0.49). Along it, the static permittivity with the cell held is 27.7, and the stiffness against stretching is 297 GPa. A shear thickness vibration's k² is up to 0.2%, with the normal along (x, y, z) = (−0.26, 0.00, 0.97). Its motion is along (x, y, z) = (0.96, 0.00, 0.27), with an e of 0.21 C/m² in size and a stiffness at zero field of 102 GPa. The static permittivity along that normal is 26.8.", "In a film that its substrate holds in the plane, the transverse coefficient e₃₁,f, which is the charge on its faces for a stretch in the plane, is up to 0.30 C/m² in size, with the film's normal along (x, y, z) = (−0.84, 0.00, 0.55). With that normal, e₃₁,f is −0.30 C/m² for a stretch along (x, y, z) = (0.55, 0.00, 0.84), against −0.15 for one across that. Of the −0.30, −0.01 comes from the electrons with the atoms held, and −0.29 from the atoms' shifts, to which the vibration at 189 cm⁻¹ (54% Ca, 23% O and 17% Hf, by kinetic energy) gives −0.21. The harvesting figure e₃₁,f²/ε is up to 0.36 GPa, with the normal along (x, y, z) = (−0.84, 0.00, 0.54), where the film's relative permittivity is 27.8.", "In size, the largest longitudinal d is 1.6 pC/N, along (x, y, z) = (−0.88, 0.00, 0.48). The largest voltage coefficient g of a plate with electrodes on its faces, which is d over the free crystal's permittivity, both along its normal, is 6.5 mV m/N, along (x, y, z) = (−0.89, 0.00, 0.45). The largest shear coefficient of any cut is 2.0 pC/N in size, with the field along (x, y, z) = (−0.30, 0.00, 0.96), and the shear in a plane that contains the field. The hydrostatic coefficient, which is the polarisation that an equal pressure on all sides gives, is 0.3 pC/N in size."]}, "run_times": {"this_property": ["r²SCAN DFPT Γ-point phonons, permittivity and Born charges with their ground state (20 atoms, 36 k-points, further k-points of its own for the field's response): 93 s on 16 vCPUs (AMD EPYC).", "r²SCAN single point with Berry-phase polarisation, 5 runs (20 atoms, 75 k-points): 78 to 80 s each on 4 vCPUs (Intel Xeon), summing to 6.6 min.", "r²SCAN single point with Berry-phase polarisation, 4 runs (20 atoms, 75 k-points): 15 to 22 s each on 16 vCPUs (Intel Xeon), summing to 78 s.", "Together these used 72 vCPU-minutes."]}}